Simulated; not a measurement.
{"formula": "Y2HfPt3Si4", "space_group": "P-4m2", "property": "Bader charges", "method": {"name": "r²SCAN, with Bader's analysis of the density", "program": "our DFT code", "known_error": "In our tests on over 100 crystals, our DFT code's and VASP's mean charges of an element differed by 0.01 e in the median, and by about 0.3 e at most, in perchlorates, where our DFT code's match a calculation with all the electrons."}, "notes": ["Sites are numbered by element in the order of the structure's list, and are given only where an element's atoms differ by 0.05 e or more.", "A Bader charge is not an oxidation state: in a salt it's usually smaller, and in an alloy it also counts how the atoms share the space.", "Our own script averages the atoms' charges, and gives any maximum of the density on a bond between two like atoms of a non-metal or metalloid to those atoms.", "Electrons between the atoms, as in an electride, count as an atom's unless the density has a maximum there.", "The values leave out spin–orbit coupling."], "structure": {"cell": {"a": 4.137, "c": 10.549}, "sites": [["Y", "2g", 0, 0.5, 0.2627], ["Hf", "1a", 0, 0, 0], ["Pt", "1b", 0.5, 0.5, 0], ["Pt", "2g", 0, 0.5, 0.618], ["Si", "1c", 0.5, 0.5, 0.5], ["Si", "1d", 0, 0, 0.5], ["Si", "2g", 0, 0.5, 0.8461]], "relaxed_in": "r²SCAN", "starting_structure": "a calculated one from the Alexandria database"}, "values": {"mean_charges_e": {"Y": 1.79, "Hf": 1.51, "Pt": -2.13, "Si": 0.33}, "charges_of_unlike_sites_e": {"Pt1": -1.6, "Pt2": -2.4, "Si1": 1.15, "Si2": 1.13, "Si3": -0.48}, "mean_basin_volumes_Å3": {"Y": 15.3, "Hf": 14.3, "Pt": 25.6, "Si": 14.7}}, "ground_state": {"method": "r²SCAN", "program": "our DFT code", "energy_above_hull_meV_per_atom": 81, "magnetic_order": "none"}, "run_times": {"this_property": ["Our DFT code, r²SCAN single point with Bader charges (10 atoms, 486 k-points): 33 s on 4 vCPUs (AMD EPYC)."]}}